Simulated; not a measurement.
{"formula": "MgB2", "space_group": "P6/mmm", "property": "the optical frequencies, with the atoms that move in each", "method": {"name": "lattice dynamics at Γ, starting from the crystal as relaxed in AM05", "program": "VASP 6.6.1", "run_in": "AM05", "as_run": ["VASP calculated the vibrations at Γ from displacements in AM05, for the relaxed crystal."], "in_general": "The harmonic frequencies at the zone centre of the primitive cell are calculated in the ground state's own method and magnetic order, for a metal or an insulator. They leave out the longitudinal shift, anharmonicity and the rest of the zone, so they can't show that a crystal is stable. Against 15 or more crystals' measurements, r²SCAN's and HSE06's highest frequency was typically 2 or 3% off, more if soft. Our DFT code gives the force constants, or VASP the forces on displaced atoms, from which our own scripts take them. The scripts impose the crystal's symmetry and the acoustic sum rule, and find the modes."}, "notes": ["VASP calculated the vibrations at Γ from displacements in AM05, for the relaxed crystal."], "structure": {"cell": {"a": 3.064, "c": 3.493}, "sites": [["Mg", "1a", 0, 0, 0], ["B", "2d", "1/3", "2/3", 0.5]], "relaxed_in": "AM05", "starting_structure": "a measured one from the Crystallography Open Database"}, "values": {"lowest_optical_vibration_at_Γ_in_cm⁻¹": 345, "highest_vibration_at_Γ_without_the_longitudinal_shift_in_cm⁻¹": 694}, "notes_on_the_results": {"notes": ["Optical vibrations at Γ in cm⁻¹, each with the element that has the largest share of its kinetic energy: 345 (×2, 53% B), 414 (53% B), 600 (×2, 100% B), 694 (100% B).", "Each element's frequency in cm⁻¹, if one of its atoms moved in every primitive cell, all in step, with the other atoms held, as a root mean square over sites and directions: Mg 253 and B 486. That leaves out the forces between an atom and its own copies, the nearest 3.1 Å away, so an atom that moved alone could be far faster. The root mean square of all the frequencies at Γ, with the three acoustic ones as zero, is 423 cm⁻¹."]}, "run_times": {"this_calculation": ["VASP, AM05 forces in one displaced cell for Γ phonons, 4 runs (3 atoms, 8,379 k-points): 15 to 89 s each on 16 vCPUs, summing to 2.6 min."]}}